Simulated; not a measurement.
{"formula": "HfRuIrGa", "space_group": "F-43m", "property": "electronic permittivity and Born charges", "method": {"name": "HSE06 perturbation theory, with the ions held, on the structure from r²SCAN", "program": "dft", "known_error": "In our tests of HSE06 on 19 crystals without moments, the electronic permittivity was typically 2% from the measured one, and at worst 35% too low."}, "notes": ["HSE06, or a U, can also open a gap in a crystal that is really a metal, and an insulator's response then doesn't apply to it.", "The structure's stability wasn't tested in HSE06.", "The remaining notes are on the crystal's structure and ground state.", "The ground state's two gaps alone don't show whether spin–orbit coupling has inverted the bands."], "caution": "Some of these results are doubtful; see the notes after them.", "values": {"electronic_permittivity": null, "refractive_index": null, "principal_refractive_indices": null, "birefringence": null, "reflectance_below_the_gap": null, "electronic_polarisability_Å3_per_formula_unit": null, "electronic_permittivity_tensor": null, "born_charges_e": null}, "structure": {"cell": {"a": 6.254}, "sites": [["Hf", "4a", 0, 0, 0], ["Ru", "4c", 0.25, 0.25, 0.25], ["Ir", "4d", 0.75, 0.75, 0.75], ["Ga", "4b", 0.5, 0.5, 0.5]], "relaxed_in": "r²SCAN", "starting_structure": "a calculated one from the Open Quantum Materials Database"}, "ground_state": {"method": "r²SCAN", "program": "dft", "energy_above_hull_meV_per_atom": 0, "magnetic_order": "none"}, "notes_on_the_results": {"notes": ["The numbers that follow are only as calculated, and are too unsure to count as results. In HSE06 the least direct gap is under our limit of 0.3 eV, below which the response to a field may not be converged.", "Electronic permittivity ε∞, with the ions held: 35.20. Well below the gap and above the vibrations, the mean gives a refractive index of 5.933.", "Born charges in e, as means over directions: Hf +5.32, Ru −3.97, Ir −4.42, Ga +3.06.", "The crystal has no gap in r²SCAN, and a separate run found one of 0.15 eV in HSE06. In our tests on eight semiconductors of Ru or Ir, HSE06's gaps were 0.3 eV wider than measured on average, and r²SCAN's were the nearer in six. Band gap in HSE06, with spin–orbit coupling: 0.07 eV, against 0.15 eV without it. With it the least direct gap is 0.13 eV.", "Where the gap without exact exchange is narrow or closed, as it is here, HSE06's electronic permittivity can be far off."]}, "run_times": {"this_property": ["HSE06 single point (4 atoms, 5×5×5 k-mesh): 8 s on 16 vCPUs (Intel Xeon).", "HSE06 DFPT permittivity and Born charges with their ground state (4 atoms, 5×5×5 k-mesh, 12×12×12 non-uniform k-mesh for the field's response in a reduced basis, 3×3×3 k-mesh for the exact exchange in that response): 5.0 min on 16 vCPUs (Intel Xeon).", "Together these used 82 vCPU-minutes."]}}